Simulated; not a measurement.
{"title": "the dangling bond of (*Si)₃Si• taking F from SF₆, on Si(111), with one F on each top Si atom", "sort": "a dangling bond's halogenation", "process": "chemical etching, by neutral molecules or atoms in a vacuum, with no ions, light or solvent", "equation": "(*Si)₃Si• + SF₆(g) → (*Si)₃SiF + SF₅(g)", "notation": "A star marks an atom that is bound to the rest of the solid, a dot a dangling bond, and (g) one molecule or atom in the gas.", "surface": "Si(111), with one F on each top Si atom. On the reacting Si atom, F was taken off, which leaves a dangling bond.", "molecules": ["SF₆, sulfur hexafluoride"], "series": [{"series": "A dangling bond takes a halogen from a molecule (the surface: Si(111), with one F on each top Si atom; the site: 1; the atom's end groups: none; the atom's bonds to the solid: 3)", "what_changes": "the etchant", "here": "SF₆"}, {"series": "A dangling bond takes a halogen from a molecule (the etchant: SF₆; the atom's end groups: none; the atom's bonds to the solid: 3)", "what_changes": "the surface and its site", "here": "Si(111), with one F on each top Si atom; site 1; (*Si)₃Si"}], "method": {"slab": "The slab was cut from the bulk crystal, with 3 bilayers and an H-capped back. The lowest bilayer and its H are held. For this record DFT relaxed all but the 27 held atoms of the slab's 71 (Si₅₄H₉F₈), in a periodic cell of 11.53 by 11.53 Å at 120° (1.15 nm²) that is 27.5 Å high.", "dft": "Plane-wave PAW DFT, with a cutoff of 570 eV (around which the plane waves fade out), a 2×2 mesh of k-points shifted from Γ by 0.5 and 0.5 of a step, Gaussian smearing of 0.01 eV and a dipole correction. Each gas is one molecule in a box, at the same cutoff. Structures were converged on r²SCAN+rVV10's own forces, to 0.03 eV/Å unless a doubt says otherwise, by our optimiser, in which a learned potential only chooses the next point. Each energy is then a single point with a search for lower electronic states, magnetic ones included. The values in HSE06-D3(BJ), rev-vdW-DF2 and RPBE are such single points on r²SCAN+rVV10's structures, and not those methods' own minima or saddles. RPBE has no dispersion term, so can put a state that dispersion binds, as it does a large adsorbed molecule, far too high.", "search": "Paths were searched with the potential PET-MAD (PET-MAD-S 1.6, learned from r²SCAN without spin), with D3(BJ) added. From 1 choice of reacting atoms it relaxed 104 poses with the bonds half made, tried to climb from 10 of them to saddles, and drove the bonds from 10 other starts, and found 10 paths, repeats included. 2 of the lowest paths were then tried in DFT. The record gives one that runs downhill from the gas if there is one, and otherwise the lowest, preferring those without side reactions. Each saddle has a negative curvature in DFT, and was followed down on both sides. A lower path, or another reaction altogether, may exist. Any barrier between the gas and the path's start wasn't searched for in DFT. Beside those counts, a second search from 27 new starts, with another learned potential, offered DFT one further path. The lowest product was also sought by a second search, from new starts.", "clusters": "A value “on a cluster” is the slab's in HSE06-D3(BJ), plus the named method's less HSE06-D3(BJ)'s on H9F6SSi4, which is cut from each structure around the reacting atoms, with H on its 9 cut bonds. A gas is its own cluster. Those runs are the DFT code's, all-electron and scalar-relativistic, with the functionals in x2c-TZVPPall with added diffuse functions, and with no counterpoise correction. CCSD(T) is on restricted Hartree–Fock orbitals, with a frozen core and frozen natural orbitals, in x2c-TZVPPall, and MP2 adds the step to x2c-QZVPPall with diffuse functions, without extrapolating. Whatever the cluster leaves out, such as most of a molecule's binding by dispersion, stays the hybrid's. As a test of the cut, the change from r²SCAN+rVV10 to HSE06-D3(BJ) in the barrier differs by 0.01 eV between cluster and slab, or 3% of that value.", "zero_point_terms": "They are harmonic, from the vibrations of 11 atoms at and around the reacting bonds, with all the others held.", "warnings": "The optimiser's points go through the program's interface for dynamics, which can warn of a trajectory's energy whenever the search jumps to an unrelated structure. A real change of electronic state at a given structure shows against its single point, and is then listed as a doubt."}, "known_errors": ["For five abstractions of H from silanes and germane by H or Br atoms in the gas, whose measured activation energies are 0.03 to 0.22 eV, r²SCAN+rVV10 and HSE06-D3(BJ) gave no barrier, and CCSD(T) on r²SCAN+rVV10's paths was 67% too low, so all missed our mark.", "In a random 44 steps with a whole barrier, a harder search from another seed moved that by a mean 0.04 eV (3%), and lowered no highest saddle by over 0.05 eV, but in two it found only a barrier 0.3 or 0.5 eV (5 or 48%) higher. Of eight with a partial or stray path, it lowered one by 1.05 eV (75% of those barriers' mean). Of 11 with no barrier, it gave a saddle in one. ", "Energies are electronic ones, extrapolated to no smearing, with no zero-point, thermal or entropy terms and no spin–orbit coupling. They hold for this slab and coverage, and the slab's size wasn't varied for this case."], "doubts": ["Semilocal DFT spreads an unpaired electron too widely, which usually lowers a radical's barriers, and can remove them.", "The full, ordered layer is an idealised ending."], "reacting_bonds": {"mechanism_searched": "The reacting Si atom takes F from the molecule, whose rest leaves as a radical.", "site_and_mechanism": "directly", "bonds_to_form": ["Si46–F73"], "bonds_to_break": ["F73–S72"]}, "outcome": "One saddle was found on the path.", "values": [{"quantity": "barrier", "definition": "The energy of the saddle less that of the path's start.", "eV": {"r²SCAN+rVV10": 0.44, "CCSD(T) on a cluster": 0.97, "HSE06-D3(BJ)": 0.63, "rev-vdW-DF2": 0.15, "RPBE": 0.19, "ωB97M-V on a cluster": 0.75}, "agreement": "The slab's 3 methods with dispersion span 0.48 eV, or 109% of r²SCAN+rVV10's value.", "zero_point_term_to_add_eV": {"r²SCAN+rVV10": -0.08}}, {"quantity": "saddle's energy from the gas", "definition": "The energy of the saddle less that of the reactants apart. It's negative where the saddle lies below the gas's level.", "eV": {"r²SCAN+rVV10": 0.22, "CCSD(T) on a cluster": 0.8, "HSE06-D3(BJ)": 0.44, "rev-vdW-DF2": -0.01, "RPBE": 0.32, "ωB97M-V on a cluster": 0.58}, "agreement": "The slab's 3 methods with dispersion lie on both sides of zero, and span 0.45 eV, or 205% of r²SCAN+rVV10's value. RPBE, without dispersion, has the same sign as r²SCAN+rVV10.", "zero_point_term_to_add_eV": {"r²SCAN+rVV10": -0.07}}, {"quantity": "reverse barrier", "definition": "The energy of the saddle less that of the path's end.", "eV": {"r²SCAN+rVV10": 1.74, "CCSD(T) on a cluster": 2.09, "HSE06-D3(BJ)": 1.83, "rev-vdW-DF2": 1.67, "RPBE": 1.91, "ωB97M-V on a cluster": 2.03}, "agreement": "The slab's 3 methods with dispersion span 0.16 eV, or 9% of r²SCAN+rVV10's value.", "zero_point_term_to_add_eV": {"r²SCAN+rVV10": 0.01}}, {"quantity": "largest rise", "definition": "Each method's own largest rise from one state to a later one, between the reactants and the products, among the states that it calculated. In r²SCAN+rVV10 it's from the path's start to the saddle.", "eV": {"r²SCAN+rVV10": 0.44, "CCSD(T) on a cluster": 0.97, "HSE06-D3(BJ)": 0.63, "rev-vdW-DF2": 0.15, "RPBE": 0.32, "ωB97M-V on a cluster": 0.75}, "agreement": "The slab's 3 methods with dispersion span 0.48 eV, or 109% of r²SCAN+rVV10's value.", "zero_point_term_to_add_eV": {"r²SCAN+rVV10": -0.08}}, {"quantity": "adsorption energy", "definition": "The energy of the path's start less that of the reactants apart. It's negative where the gas binds, before it reacts. Only places near the reacting sites were searched.", "eV": {"r²SCAN+rVV10": -0.22, "CCSD(T) on a cluster": -0.17, "HSE06-D3(BJ)": -0.19, "rev-vdW-DF2": -0.16, "RPBE": 0.13, "ωB97M-V on a cluster": -0.17}, "agreement": "The slab's 3 methods with dispersion agree on the sign, and span 0.06 eV, or 27% of r²SCAN+rVV10's value. RPBE, without dispersion, has the opposite sign to r²SCAN+rVV10.", "zero_point_term_to_add_eV": {"r²SCAN+rVV10": 0.01}}, {"quantity": "reaction energy", "definition": "The energy of the products apart less that of the reactants apart. It's negative where the step releases energy. The surface after was relaxed from this path's end, and may not be in its lowest form.", "eV": {"r²SCAN+rVV10": -1.36, "CCSD(T) on a cluster": -1.14, "HSE06-D3(BJ)": -1.23, "rev-vdW-DF2": -1.54, "RPBE": -1.64, "ωB97M-V on a cluster": -1.28}, "agreement": "The slab's 3 methods with dispersion agree on the sign, and span 0.31 eV, or 23% of r²SCAN+rVV10's value. RPBE, without dispersion, has the same sign as r²SCAN+rVV10.", "zero_point_term_to_add_eV": {"r²SCAN+rVV10": -0.08}}, {"quantity": "reaction energy before anything leaves", "definition": "The energy of the path's end less that of the reactants apart.", "eV": {"r²SCAN+rVV10": -1.52, "CCSD(T) on a cluster": -1.29, "HSE06-D3(BJ)": -1.39, "rev-vdW-DF2": -1.68, "RPBE": -1.59, "ωB97M-V on a cluster": -1.44}, "agreement": "The slab's 3 methods with dispersion agree on the sign, and span 0.29 eV, or 19% of r²SCAN+rVV10's value. RPBE, without dispersion, has the same sign as r²SCAN+rVV10.", "zero_point_term_to_add_eV": {"r²SCAN+rVV10": -0.08}}, {"quantity": "desorption energy of what leaves", "definition": "The energy of the products apart less that of the path's end. It includes the surface's relaxation afterwards, and no barrier to it was searched for.", "eV": {"r²SCAN+rVV10": 0.16, "CCSD(T) on a cluster": 0.15, "HSE06-D3(BJ)": 0.16, "rev-vdW-DF2": 0.14, "RPBE": -0.04, "ωB97M-V on a cluster": 0.17}, "agreement": "The slab's 3 methods with dispersion agree on the sign, and span 0.02 eV, or 12% of r²SCAN+rVV10's value. RPBE, without dispersion, has the opposite sign to r²SCAN+rVV10.", "zero_point_term_to_add_eV": {"r²SCAN+rVV10": 0.0}}], "rate_constants": {"about": "log₁₀ of rates in s⁻¹ over one saddle at one site, by harmonic transition-state theory. Each takes its method's energies, and r²SCAN+rVV10's quantum vibrations of the atoms that the zero-point terms cover, with those under 50 cm⁻¹ raised to that. The spread is that of the methods with dispersion. It isn't the whole error, since tunnelling, other paths, anharmonic motion and the other atoms' entropy are left out. None is given where a barrier is too low for the theory, or from a molecule that the method binds by under 3kT. They haven't been checked against measurements, and aren't rates of growth or etching.", "tables": [{"of": "From the gas over the saddle. It's for a free site and an ideal gas at 1 Torr, and holds while adsorbed molecules mostly desorb again. None is given where they would mostly fill the site.", "rates": [{"celsius": 25, "log10_per_second": {"r²SCAN+rVV10": -0.6, "CCSD(T) on a cluster": -10.4, "HSE06-D3(BJ)": -4.3, "rev-vdW-DF2": 3.3, "RPBE": -2.2, "ωB97M-V on a cluster": -6.7}, "spread_in_decades": 13.7}, {"celsius": 250, "log10_per_second": {"r²SCAN+rVV10": 1.2, "CCSD(T) on a cluster": -4.4, "HSE06-D3(BJ)": -0.9, "rev-vdW-DF2": 3.4, "RPBE": 0.3, "ωB97M-V on a cluster": -2.3}, "spread_in_decades": 7.8}, {"celsius": 600, "log10_per_second": {"r²SCAN+rVV10": 2.4, "CCSD(T) on a cluster": -0.9, "HSE06-D3(BJ)": 1.2, "rev-vdW-DF2": 3.8, "RPBE": 1.9, "ωB97M-V on a cluster": 0.3}, "spread_in_decades": 4.7}]}, {"of": "From the path's start over the saddle. The molecule can desorb instead, so this doesn't rank gases by how readily they react.", "rates": [{"celsius": 25, "log10_per_second": {"r²SCAN+rVV10": 6.7, "CCSD(T) on a cluster": -2.3, "HSE06-D3(BJ)": 3.5, "rev-vdW-DF2": 11.5, "RPBE": null, "ωB97M-V on a cluster": 1.4}, "spread_in_decades": 13.8}, {"celsius": 250, "log10_per_second": {"r²SCAN+rVV10": 9.6, "CCSD(T) on a cluster": 4.4, "HSE06-D3(BJ)": 7.8, "rev-vdW-DF2": null, "RPBE": null, "ωB97M-V on a cluster": 6.5}}]}, {"of": "Backwards from the path's end over the saddle. The molecule can desorb instead, so this doesn't rank gases by how readily they react.", "rates": [{"celsius": 25, "log10_per_second": {"r²SCAN+rVV10": -17.4, "CCSD(T) on a cluster": -23.4, "HSE06-D3(BJ)": -18.9, "rev-vdW-DF2": -16.1, "RPBE": null, "ωB97M-V on a cluster": -22.2}, "spread_in_decades": 7.3}, {"celsius": 250, "log10_per_second": {"r²SCAN+rVV10": -4.8, "CCSD(T) on a cluster": -8.2, "HSE06-D3(BJ)": -5.6, "rev-vdW-DF2": -4.0, "RPBE": null, "ωB97M-V on a cluster": -7.5}, "spread_in_decades": 4.2}]}]}, "notes": ["A separate search over sites and conformers found no product of this equation alone that lies more than 0.05 eV below this path's."], "states": {"about": "All of these are r²SCAN+rVV10's, unless a key names another method. An atom's number is its place in the cell, and a bonded neighbour is any atom within about 1.3 times the sum of the covalent radii, which at a saddle can be a mere contact. Energies count from the surface before the step, with any arriving gas far away. An imaginary wavenumber is from DFT's curvature along a direction that the optimiser's model gave, so its size is a lower limit. Bader's charges are left out where their basins were doubtful, and on a slab with covalent bonds between like atoms, where their signs can mislead. Löwdin's are on another scale, and are too positive by the electrons that their orbitals miss, as their mean shows. Atoms' moments are Hirshfeld's. A slab's gap and edges are those of the whole thin slab at its k-points, surface states and underside included, so they aren't the material's own. Those points omit Γ, so they can overstate even the slab's gap, and serve only to compare states. Where a molecule has no bound empty level, its LUMO is a state of its box. The dipole is the whole cell's, and is positive where its positive end is on top.", "in_order": [{"state": "the surface before the step", "is": "a minimum", "bonded_neighbours_Å": {"Si46": "Si45 2.32, Si43 2.32, Si37 2.33"}, "loewdin_charges_e": {"Si46": 0.08, "mean of all atoms": 0.05}, "moments_muB": {"cell": 1.0, "Si46": 0.6}, "gap_eV": {"r²SCAN+rVV10": 1.18, "HSE06-D3(BJ)": 1.57}, "band_edges_from_the_vacuum_eV": {"r²SCAN+rVV10": {"highest_filled": -6.63, "lowest_empty": -5.45}, "HSE06-D3(BJ)": {"highest_filled": -6.97, "lowest_empty": -5.4}}, "dipole_e_Å": -1.08}, {"state": "the arriving gas", "is": "a molecule of SF₆", "lengths_Å": {"F73–S72": 1.57}, "bonded_neighbours_Å": {"S72": "F74 1.57, F78 1.57, F76 1.57, F77 1.57, F73 1.57, F75 1.57", "F73": "S72 1.57"}, "loewdin_charges_e": {"S72": 2.79, "F73": -0.37, "mean of all atoms": 0.08}, "homo_lumo_gap_eV": {"r²SCAN+rVV10": 8.23, "HSE06-D3(BJ)": 10.01}}, {"state": "the path's start", "is": "a minimum", "energy_eV": -0.22, "lengths_Å": {"Si46–F73": 3.31, "F73–S72": 1.59}, "bonded_neighbours_Å": {"Si46": "Si45 2.32, Si43 2.32, Si37 2.33", "S72": "F78 1.57, F74 1.57, F75 1.57, F76 1.57, F77 1.57, F73 1.59", "F73": "S72 1.59"}, "loewdin_charges_e": {"Si46": 0.08, "S72": 2.78, "F73": -0.38, "mean of all atoms": 0.05}, "moments_muB": {"cell": 1.0, "Si46": 0.59}, "gap_eV": {"r²SCAN+rVV10": 1.19, "HSE06-D3(BJ)": 1.56}, "dipole_e_Å": -1.02}, {"state": "the saddle", "is": "a saddle", "energy_eV": 0.22, "lengths_Å": {"Si46–F73": 2.16, "F73–S72": 1.8}, "angles_deg": {"S72–F73–Si46": 179}, "imaginary_wavenumber_per_cm": 515, "bonded_neighbours_Å": {"Si46": "F73 2.16, Si37 2.32, Si45 2.32, Si43 2.32", "S72": "F78 1.56, F75 1.59, F77 1.59, F76 1.59, F74 1.59, F73 1.80", "F73": "S72 1.80, Si46 2.16"}, "loewdin_charges_e": {"Si46": 0.24, "S72": 2.62, "F73": -0.42, "mean of all atoms": 0.05}, "moments_muB": {"cell": 1.0, "Si46": 0.36, "S72": 0.12}, "gap_eV": {"r²SCAN+rVV10": 0.69, "HSE06-D3(BJ)": 0.95}, "dipole_e_Å": -0.94}, {"state": "the path's end", "is": "a minimum", "energy_eV": -1.52, "lengths_Å": {"Si46–F73": 1.61, "F73–S72": 2.82}, "bonded_neighbours_Å": {"Si46": "F73 1.61, Si45 2.34, Si37 2.34, Si43 2.34", "S72": "F78 1.55, F77 1.62, F76 1.62, F75 1.62, F74 1.62", "F73": "Si46 1.61"}, "loewdin_charges_e": {"Si46": 0.72, "S72": 2.33, "F73": -0.47, "mean of all atoms": 0.05}, "moments_muB": {"cell": 1.0, "S72": 0.45, "F74": 0.13, "F76": 0.13, "F75": 0.13}, "gap_eV": {"r²SCAN+rVV10": 1.29, "HSE06-D3(BJ)": 1.73}, "dipole_e_Å": -1.29}, {"state": "the surface after the step", "is": "a minimum", "lengths_Å": {"Si46–F73": 1.6}, "bonded_neighbours_Å": {"Si46": "F73 1.60, Si37 2.34, Si45 2.34, Si43 2.35", "F73": "Si46 1.60"}, "loewdin_charges_e": {"Si46": 0.73, "F73": -0.46, "mean of all atoms": 0.05}, "gap_eV": {"r²SCAN+rVV10": 1.29, "HSE06-D3(BJ)": 1.73}, "band_edges_from_the_vacuum_eV": {"r²SCAN+rVV10": {"highest_filled": -6.8, "lowest_empty": -5.51}, "HSE06-D3(BJ)": {"highest_filled": -7.18, "lowest_empty": -5.45}}, "dipole_e_Å": -1.21}, {"state": "the leaving gas", "is": "a molecule of SF₅", "bonded_neighbours_Å": {"S72": "F78 1.55, F74 1.61, F76 1.61, F77 1.61, F75 1.61"}, "loewdin_charges_e": {"S72": 2.34, "mean of all atoms": 0.08}, "moments_muB": {"molecule": 1.0, "S72": 0.47, "F74": 0.13, "F75": 0.13, "F76": 0.13}, "homo_lumo_gap_eV": {"r²SCAN+rVV10": 2.58, "HSE06-D3(BJ)": 3.63}}]}, "structures": {"about": "Positions in Å of the reacting groups and the atoms that hold them, with the vacuum along +z. The minima and saddles are r²SCAN+rVV10's. The slab is periodic in its plane, so two bonded atoms may be printed a cell apart.", "the path's start": "Si37 5.76 5.55 13.80; Si43 1.92 5.55 13.77; Si45 3.84 2.22 13.78; Si46 3.84 4.43 14.48; S72 5.76 5.55 18.84; F73 5.23 5.26 17.37; F74 7.01 6.29 18.24; F75 6.54 4.19 18.82; F76 4.97 6.91 18.84; F77 4.50 4.81 19.43; F78 6.28 5.84 20.29", "the saddle": "Si37 5.77 5.55 13.77; Si43 1.92 5.55 13.76; Si45 3.85 2.21 13.77; Si46 3.84 4.44 14.41; S72 3.90 4.42 18.38; F73 3.85 4.44 16.58; F74 5.12 5.43 18.31; F75 4.90 3.20 18.30; F76 2.89 5.65 18.36; F77 2.67 3.41 18.35; F78 3.93 4.41 19.93", "the path's end": "Si37 5.77 5.55 13.76; Si43 1.92 5.55 13.76; Si45 3.84 2.21 13.76; Si46 3.84 4.44 14.49; S72 3.90 4.43 18.93; F73 3.84 4.44 16.10; F74 5.15 5.46 18.84; F75 4.92 3.18 18.83; F76 2.87 5.68 18.91; F77 2.65 3.41 18.90; F78 3.95 4.42 20.47"}, "run_times": ["r²SCAN+rVV10 relaxation, with the learned potential PET-MAD choosing the steps, 8 runs (71 to 78 atoms): 52 to 317 s each on 16 vCPUs (AMD EPYC, AMD EPYC 9755, Intel Xeon).", "r²SCAN+rVV10 single point, with a search for lower electronic states, 11 runs (71 to 78 atoms): 81 to 414 s each on 16 vCPUs (AMD EPYC, AMD EPYC 9755, Intel Xeon).", "search for the step's paths with the learned potential PET-MAD and D3(BJ) (78 atoms): 1,217 s on 16 vCPUs (AMD EPYC).", "starts for a second search with the learned potential PET-MAD and D3(BJ) (78 atoms): 208 s on 8 vCPUs (AMD EPYC).", "searches for saddles and their ends with a learned potential, and not DFT (78 atoms): 49 s on one shared H100.", "single points on a second search's paths with the learned potential PET-MAD and D3(BJ) (78 atoms): 55 s on 4 vCPUs (AMD EPYC).", "r²SCAN+rVV10 relaxation of a molecule in the DFT code, with the learned potential PET-MAD choosing the steps, 2 runs (6 to 7 atoms): 19 to 243 s each on 8 vCPUs (AMD EPYC, Intel Xeon).", "r²SCAN+rVV10 single point of a molecule in the DFT code, with a search for lower electronic states, 2 runs (6 to 7 atoms): 17 to 242 s each on 8 vCPUs (AMD EPYC, Intel Xeon).", "r²SCAN+rVV10 search for saddles and their ends in the DFT code, with the learned potential PET-MAD choosing the steps (78 atoms): 2,710 s on 16 vCPUs (Intel Xeon).", "search for the lowest product with the learned potential PET-MAD and D3(BJ) (78 atoms): 92 s on 16 vCPUs (AMD EPYC).", "first guesses at the step's saddles with the learned potential PET-MAD and D3(BJ) (78 atoms): 209 s on 16 vCPUs (AMD EPYC).", "relaxations with a learned potential, and not DFT (72 atoms): 8 s on one shared H100.", "checks of the proposed structures with the learned potential PET-MAD and D3(BJ) (78 atoms): 47 s on 8 vCPUs (Intel Xeon).", "rev-vdW-DF2 single point of a molecule in the DFT code, with a search for lower electronic states, 2 runs (6 to 7 atoms): 13 to 94 s each on 8 vCPUs (AMD EPYC, AMD EPYC 9755).", "RPBE single point of a molecule in the DFT code, with a search for lower electronic states, 2 runs (6 to 7 atoms): 8 to 71 s each on 8 vCPUs (AMD EPYC, Intel Xeon).", "HSE06-D3(BJ) single point of a molecule in the DFT code, with a search for lower electronic states (7 atoms): 31 s on 8 vCPUs (AMD EPYC).", "HSE06-D3(BJ) single point of a molecule in the DFT code, with a search for lower electronic states (6 atoms): 20 s on 16 vCPUs (AMD EPYC).", "rev-vdW-DF2 single point, with a search for lower electronic states (71 atoms): 54 s on 16 vCPUs (AMD EPYC).", "RPBE single point, with a search for lower electronic states (71 atoms): 51 s on 16 vCPUs (AMD EPYC).", "HSE06-D3(BJ) single point, with a search for lower electronic states (71 atoms): 17 s on one H200.", "rev-vdW-DF2 single points on 4 structures in the DFT code, with a search for lower electronic states (78 atoms): 669 s on 16 vCPUs (AMD EPYC 9755).", "RPBE single points on 4 structures in the DFT code, with a search for lower electronic states (78 atoms): 463 s on 16 vCPUs (Intel Xeon).", "HSE06-D3(BJ) single points on 4 structures in the DFT code, with a search for lower electronic states (78 atoms): 1,648 s on 16 vCPUs (AMD EPYC).", "r²SCAN+rVV10 force constants by finite differences in the DFT code, 5 runs (71 to 78 atoms): 317 to 3,765 s each on 16 vCPUs (AMD EPYC, AMD EPYC 9755, Intel Xeon).", "r²SCAN+rVV10 force constants by finite differences in the DFT code, 2 runs (6 to 7 atoms): 94 to 784 s each on 8 vCPUs (AMD EPYC, Intel Xeon).", "single points of a molecule or a capped cluster in HSE06-D3(BJ), ωB97M-V, r²SCAN+rVV10, in a triple-zeta basis, in the DFT code, 7 runs (6 to 20 atoms): 6 to 60 s each on 8 vCPUs (AMD EPYC, Intel Xeon).", "CCSD(T) of a molecule or a capped cluster in a triple-zeta basis, with MP2 in a quadruple-zeta one, in the DFT code, 2 runs (13 to 14 atoms): 70 to 151 s each on 8 vCPUs (AMD EPYC, Intel Xeon).", "CCSD(T) of a molecule or a capped cluster in a triple-zeta basis, with MP2 in a quadruple-zeta one, in the DFT code, 2 runs (6 to 7 atoms): 14 to 61 s each on 16 vCPUs (AMD EPYC, Intel Xeon).", "CCSD(T) of a molecule or a capped cluster in a triple-zeta basis, with MP2 in a quadruple-zeta one, in the DFT code, 3 runs (20 atoms): 271 to 370 s each on 32 vCPUs (AMD EPYC 9755)."]}